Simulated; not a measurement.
{"formula": "BaCuTeF", "space_group": "P4/nmm", "property": "relaxed structure and ground state", "method": {"name": "r²SCAN0", "program": "dft", "in_general": "The crystal is relaxed with density functional theory in a plane-wave PAW code, using r²SCAN0, a hybrid of r²SCAN with a quarter of exact exchange, with spin. DFT starts from a learned potential's guess (PET-MAD or PET-OMat) where that lies near the starting structure, and from the starting structure too where the guess goes far. A few collinear magnetic orders are tried wherever a moment survives, and the relaxation keeps the starting symmetry unless such an order lowers it. All this is at 0 K, for perfectly ordered crystals, without zero-point energy, spin–orbit coupling, a Hubbard U or long-range dispersion forces. Here r²SCAN relaxes each crystal first and searches its magnetic orders. r²SCAN0 then relaxes it again on a coarser k-mesh, and its energy is corrected to the usual mesh by the change that r²SCAN shows between the two. In HSE06, where we tested it, that leaves an error of about 2 meV per atom in an insulator, and up to 20 in a metal. Where both functionals give a crystal no moments and a gap of over 0.15 eV, and r²SCAN shows that the coarser mesh displaces its structure, that is corrected in the same way.", "caveats": ["r²SCAN0 is meant for wide gaps. In our tests, those that it put under 5 eV were 0.8 eV too wide on average.", "Spin–orbit coupling, which is left out, may narrow this gap. In our tests on 257 tellurides, pooled over methods from PBE and r²SCAN to hybrids and G₀W₀, it took 0.2 eV off the gap in the median, and up to 0.6."]}, "values": {"volume_Å3_per_atom": 23.04, "density_g_per_cm3": 6.26, "formation_energy_eV_per_atom": -2.306, "band_gap_eV": 2.87, "least_direct_gap_eV": 2.87, "magnetic_order": "none"}, "structure": {"origin_choice": 2, "cell": {"a": 4.423, "c": 9.42}, "sites": [["Ba", "2c", 0.25, 0.25, 0.3448], ["Cu", "2a", 0.75, 0.25, 0], ["Te", "2c", 0.25, 0.25, 0.8385], ["F", "2b", 0.75, 0.25, 0.5]], "relaxed_in": "r²SCAN0", "starting_structure": "a calculated one from the Materials Project", "before_relaxation": {"space_group": "P4/nmm", "origin_choice": 2, "cell": {"a": 4.449, "c": 9.527}, "sites": [["Ba", "2c", 0.25, 0.25, 0.3412], ["Cu", "2a", 0.75, 0.25, 0], ["Te", "2c", 0.25, 0.25, 0.8409], ["F", "2b", 0.75, 0.25, 0.5]]}}, "notes_on_the_results": {"notes": ["Relaxed BaCuTeF: space group P4/nmm, 8 atoms in the primitive cell, 23.04 Å³ per atom, 6.26 g/cm³", "Neighbours: Ba has 4 F at 2.65 Å and 4 Te at 3.57 Å [BaF₄Te₄ square antiprism]. Cu has 4 Te at 2.68 Å and 4 Cu at 3.13 Å [CuTe₄ tetrahedron]. Te has 4 Cu at 2.68 Å and 4 Ba at 3.57 Å. F has 4 Ba at 2.65 Å. The shortest Ba–Cu distance is 3.93 Å.", "Formation energy: −2.306 eV per atom, from bcc Ba (space group Im-3m), fcc Cu (space group Fm-3m), trigonal Te (space group P3_121) and F₂ molecules.", "Magnetism: no moments.", "r²SCAN had relaxed the crystal to 23.01 Å³ per atom.", "Band gap (r²SCAN0): 2.87 eV, direct, at Γ. Spin–orbit coupling, which is left out, may narrow this gap. In our tests on 257 tellurides, pooled over methods from PBE and r²SCAN to hybrids and G₀W₀, it took 0.2 eV off the gap in the median, and up to 0.6. On this structure r²SCAN's gap is 1.27 eV, and direct. r²SCAN0 is meant for wide gaps. In our tests, those that it put under 5 eV were 0.8 eV too wide on average."]}, "run_times": {"this_calculation": ["r²SCAN single point, 4 runs (8 atoms): from 6 s (36 k-points) to 12 s (196 k-points) on 4 vCPUs (AMD EPYC), summing to 36 s.", "r²SCAN relaxation (8 atoms, 75 k-points, 5 steps): 10 s on 4 vCPUs (AMD EPYC).", "r²SCAN0 relaxation (8 atoms, 36 k-points, 3 steps): 27 s on 16 vCPUs (Intel Xeon).", "r²SCAN single point with band energies, 2 runs (8 atoms, 75 k-points): 6 s (bands at 3 k-points) and 15 s (bands at 58 k-points) on 4 vCPUs (AMD EPYC).", "r²SCAN0 single point (8 atoms, 72 k-points): 26 s on 16 vCPUs (Intel Xeon).", "Together these used 19 vCPU-minutes."]}}